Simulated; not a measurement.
{"formula": "Sc5IrPt4", "space_group": "P4/mmm", "property": "optical response and colour of a metal", "method": {"name": "r²SCAN", "program": "dft", "known_error": "In our tests on 21 metals, its reflectance near 633 nm missed the measured one by 4 percentage points in the median, but by 19 to 28 in copper, TiN and AuAl₂, and in an earlier test by 38 in VN."}, "notes": ["The spectrum is that of independent particles, without local fields or spin–orbit coupling. The free electrons' damping isn't calculated, but taken as 0.1 eV. The transitions between bands are smeared by 0.1 eV, and their lifetimes, which would smooth peaks and dips, are left out.", "A reflectance is a flat surface's at normal incidence, and the colour is that of its mirror reflection in daylight. They and ε are means over polarisations. The film is free-standing and has that mean ε, and the sunlight is AM1.5G. The sphere is far smaller than the wavelength, and a value for a range is a mean over photon energy. The dip is the lowest clear local minimum from 390 to 750 nm, and its place is only rough.", "These are the figures of the magnetic order that is given, and can change much with that order. The plasma energy and colour can be far off if the moments are false.", "The lowest plasmon is taken as the first energy at which ε₁ rises through zero with an ε₂ under 2, or under 5 if that zero is sharp. The strongest peak of energy loss can lie far higher. Over 8 eV ε₁ often grazes zero, so the plasmon can be many eV wide, and another zero could have counted. Its energy hasn't been tested against measurement."], "caution": "The crystal's structure or ground state is in some doubt; see the notes after the results.", "structure": {"cell": {"a": 3.26, "c": 16.455}, "sites": [["Sc", "1a", 0, 0, 0], ["Sc", "2g", 0, 0, 0.2022], ["Sc", "2g", 0, 0, 0.4028], ["Ir", "1d", 0.5, 0.5, 0.5], ["Pt", "2h", 0.5, 0.5, 0.1015], ["Pt", "2h", 0.5, 0.5, 0.3024]], "relaxed_in": "r²SCAN", "starting_structure": "a calculated one from the Alexandria database"}, "values": {"unscreened_plasma_energy_of_free_electrons_eV": 6.29, "least_unscreened_plasma_energy_over_polarisations_eV": 5.6, "polarisation_of_plasmon_and_onset": "across c", "lowest_plasmon_eV": 12.18, "interband_onset_eV": null, "reflectance_percent": {"450 nm": 18, "550 nm": 55, "633 nm": 65, "650 nm": 66}, "permittivity_at_633_nm": {"ε1": -7.8, "ε2": 8.0}, "dip_in_reflectance": {"wavelength_nm": 440, "reflectance_percent": 18}, "interband_ε2": {"0.5 eV": 54, "0.75 eV": 18, "1 eV": 18, "1.25 eV": 11, "1.5 eV": 8.6, "2 eV": 7.1, "3 eV": 3.6, "5 eV": 20}, "plasmonic_quality_−ε1/ε2_at_633_nm": 0.98, "colour_CIELAB": {"L*": 79, "a*": -2, "b*": 42, "C*": 42}, "sunlight_absorbed_by_an_opaque_piece_percent": 35, "daylight_through_a_10_nm_film_percent": 54, "width_of_hyperbolic_range_eV": 0.0, "absorption_of_a_small_sphere_in_water_um2_per_um3": {"400 to 700 nm": 31, "700 to 1350 nm": 5.2}, "mean_interband_ε2_from_800_to_2500_nm": 17}, "ground_state": {"method": "r²SCAN", "program": "dft", "energy_above_hull_meV_per_atom": 17, "magnetic_order": "ferromagnetic", "kind_of_order_is_decided_in_this_method": false}, "notes_on_the_results": {"notes": ["The free electrons' plasma energy is 6.29 eV (6.6 across c and 5.6 along c). The plasmon is given for light polarised across c, where the crystal conducts best. That polarisation's ε₁ first rises through zero at 2.60 eV, but with an ε₂ of 3.9 that is too damped to count as a plasmon. With such a loss a zero counts only if its width is under a fifth of its energy, and this one's width is 0.64 eV. The lowest zero that is sharp, or has little loss, is the plasmon at 12.18 eV. By axis, the lowest plasmons are: none under 8 eV (a zero at 2.60 eV is too damped) across c and 2.61 eV along c.", "Up to 8 eV, the mean ε₂ of the transitions between bands has a local peak of 20 at 4.9 eV. For light polarised across c, the ε₂ of the transitions between bands is already over 1 at 0.3 eV, the lowest energy that is looked at, so no onset is given. A clear window, in which it stays under 1 just above the plasmon, is looked for only where the plasmon lies under 5 eV.", "At 633 nm, depending on the polarisation, it reflects 63% across c and 69% along c, a contrast of 6 points.", "Between 0.5 and 5 eV, a small sphere of it in water absorbs with its most prominent peak at 2.42 eV, where its cross-section for each volume is 57 μm² per μm³ and ε is −2.4 + 3.6i. The sphere's plasmon needs ε₁ near −3.5 and a small ε₂.", "The remaining notes are on the crystal's structure and ground state.", "The magnetic order is undecided, since the lowest states are too close to rank with confidence. DFT often gives a metal weak moments that the real one lacks, so this one's may not be real."]}, "run_times": {"this_property": ["r²SCAN single point with independent-particle optics (10 atoms, 484 k-points, 242-point k-mesh for the optics, 179 bands, k·p interpolation between the k-points, spin-polarised): 4.2 min on 4 vCPUs (AMD EPYC)."]}}